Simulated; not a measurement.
{"formula": "Cs2Ni3S4", "space_group": "P6_3/mmc", "property": "self-trapping of a carrier as a small polaron", "of": {"carrier": "electron"}, "method": {"name": "r²SCAN+rVV10 supercell at one k-point, searched from several distortions in PBEsol, with the carrier's self-interaction avoided by taking its energy from an orbital of the distorted, neutral cell and its forces from a run with a twentieth of it, and corrected for the cell's size", "program": "VASP 6.6.1, with our DFT code for the permittivities, and pydefect 0.10.1 for the correction", "known_error": "In 34 cases in oxides and halides, of which only three were free holes, it agreed with measurement on whether a carrier traps itself."}, "notes": ["A starting distortion around a single atom was calculated for Ni, and for no other element. The ions of Ni are kept low-spin, and the method hasn't been tested on them.", "The remaining notes are on the crystal's structure and ground state.", "The gap in r²SCAN+rVV10 is typically 20 to 30% too narrow, by our tests."], "caution": "Some of these results are doubtful; see the notes after them.", "values": {"trapping_energy_eV": 0.0}, "structure": {"cell": {"a": 5.81, "c": 14.951}, "sites": [["Cs", "4f", "1/3", "2/3", 0.0877], ["Ni", "6h", 0.8337, 0.6674, 0.25], ["S", "4e", 0, 0, 0.1548], ["S", "4f", "1/3", "2/3", 0.6548]], "relaxed_in": "r²SCAN+rVV10", "starting_structure": "a calculated one from the Materials Project"}, "ground_state": {"method": "r²SCAN+rVV10", "program": "our DFT code", "energy_above_hull_meV_per_atom": 0, "magnetic_order": "none"}, "notes_on_the_results": {"notes": ["The supercell has 54 atoms, and its images lie 10.1 Å apart. In that cell, at one mean-value k-point, away from Γ, VASP relaxed two starting distortions with PBEsol, and then with r²SCAN+rVV10 the lowest that stayed localised. In r²SCAN+rVV10, at that k-point, the undistorted cell's lowest empty orbital is 67% on Ni and 29% on S, counting only what lies within spheres about the atoms, which would miss much of it if it is s-like. The electron's level is the energy of the lowest empty orbital of the distorted, neutral cell.", "A localised electron is only metastable, and costs 0.04 eV more than a free one at the conduction-band bottom. So the trapping energy is given as 0, though that cost is within this method's error. Its level lies 0.19 eV below that edge, and the distortion costs 0.23 eV.", "42% of its orbital is on one Ni, with 26% in all on four S and 7% on another Ni nearby. The first Ni's 4 bonds to S, of 2.19 Å, lengthen by 0.06 Å.", "These energies already include pydefect's correction for the cell's small size, mostly for the ions' polarisation beyond it. It lowers the electron's energy by 0.05 eV and deepens its level by 0.10 eV, but those parts depend on the supercell, and only the totals belong to the crystal. The correction uses a high-frequency permittivity of 4.0 to 7.1 by axis, and a static permittivity of 6.4 to 8.9 by axis.", "Another form of this crystal is 3 meV per atom lower, so this one may be unstable to a distortion that this supercell can't hold."]}, "run_times": {"this_property": ["Our DFT code, r²SCAN single point, 2 runs (18 atoms): 14 s (32 k-points) and 19 s (147 k-points) on 4 vCPUs (AMD EPYC).", "Our DFT code, r²SCAN single point with band energies, 3 runs (18 atoms, 32 k-points): from 10 s (bands at 33 k-points) to 11 s (bands at 42 k-points) on 16 vCPUs (AMD EPYC), summing to 31 s.", "Our DFT code, r²SCAN DFPT Γ-point phonons, permittivity and Born charges with their ground state (18 atoms, 81 k-points, further k-points of its own for the field's response): 85 s on 16 vCPUs (AMD EPYC).", "pydefect, finite-size charge corrections, 3 runs: 3 s each on 4 vCPUs (AMD EPYC), summing to 9 s."]}}